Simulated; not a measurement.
{"series": "Co adatoms at steps of Os", "what_changes": "the step", "about": "These values are gathered from the members' own records, and the series may have further members that aren't given here. A pair of members is compared in the methods that have both. The methods disagree on it if two put it in opposite orders, each by more than any stated margin, and it's otherwise too close to tell if one is within that margin. Signs are counted likewise. A percentage is null where the mean size is within the margin. Agreement between methods doesn't show that they're right.", "quantities": [{"quantity": "barrier for hopping along the step's foot, in eV", "methods_and_checks": ["Plane-wave PAW in the DFT code. Sites and paths were searched on a learned potential that was corrected to each member's first method, and were converged in every semilocal one, while any hybrid's values are single points. The steps lie only four to six rows apart, and wider terraces weren't tried. That, the slab's thinness and its k-mesh can each move a small value by a large part of itself. A barrier for hopping is the highest saddle on the lowest route that was found from the adatom's lowest site to a copy of it, less that site's energy. Against 5 measured barriers along steps, r²SCAN+rVV10's median error is 35% (0.27 eV), and against 10 measured Ehrlich–Schwoebel barriers it is 0.15 eV (120% of their mean size), with 0.68 eV the worst. PBEsol's are 39% and 136%, and RPBE's 30% and 98%. Always guessing the median measured value would err by 18% and 0.05 eV (44%), so both miss our marks. It was noticed afterwards that one measured descent probably counts from a trap at the step's brink. Counted so, r²SCAN+rVV10's median error falls to 0.10 eV (85%), which still misses. Real steps have kinks, at which descent can be easier."], "members": [{"member": "a B step (with a triangular microfacet) of Os(0001)", "r²SCAN+rVV10": 0.549, "PBEsol": 0.559, "RPBE": 0.483}, {"member": "an A step (with a square microfacet) of Os(0001)", "r²SCAN+rVV10": 0.883, "PBEsol": 1.156, "RPBE": 0.982}], "agreement": {"margin": 0.02, "all methods": {"on_each_member's_sign": {"agree": 2, "disagree": 0}, "on_each_pair's_order": {"agree": 1, "disagree": 0}}, "PBEsol against r²SCAN+rVV10": {"on_each_member's_sign": {"agree": 2, "disagree": 0}, "on_each_pair's_order": {"agree": 1, "disagree": 0}, "mean_difference": 0.141, "mean_absolute_difference_as_percent_of_the_mean_size": 19.8, "mean_absolute_difference_in_changes_between_members_as_percent_of_their_mean_size": 78.7}, "RPBE against r²SCAN+rVV10": {"on_each_member's_sign": {"agree": 2, "disagree": 0}, "on_each_pair's_order": {"agree": 1, "disagree": 0}, "mean_difference": 0.0165, "mean_absolute_difference_as_percent_of_the_mean_size": 11.5, "mean_absolute_difference_in_changes_between_members_as_percent_of_their_mean_size": 49.4}}}, {"quantity": "energy at the step's foot, from the terrace, in eV", "methods_and_checks": ["Plane-wave PAW in the DFT code. Sites and paths were searched on a learned potential that was corrected to each member's first method, and were converged in every semilocal one, while any hybrid's values are single points. The steps lie only four to six rows apart, and wider terraces weren't tried. That, the slab's thinness and its k-mesh can each move a small value by a large part of itself. It is negative where the step's foot binds the adatom more strongly than the terrace does. It wasn't checked against measurements."], "members": [{"member": "a B step (with a triangular microfacet) of Os(0001)", "r²SCAN+rVV10": -0.64}, {"member": "an A step (with a square microfacet) of Os(0001)", "PBEsol": -1.157}]}, {"quantity": "adsorption energy at the step's foot, in eV", "methods_and_checks": ["Plane-wave PAW in the DFT code. Sites and paths were searched on a learned potential that was corrected to each member's first method, and were converged in every semilocal one, while any hybrid's values are single points. The steps lie only four to six rows apart, and wider terraces weren't tried. That, the slab's thinness and its k-mesh can each move a small value by a large part of itself. An adsorption energy is from the clean slab and the free atom, and is negative where the atom binds. Against 26 measured adsorption energies of metal atoms, nearly all on metals, r²SCAN+rVV10's median error is 26% (0.53 eV; always guessing the measured median gives 15%), and it binds too strongly in 21. That misses our mark of 10%."], "members": [{"member": "a B step (with a triangular microfacet) of Os(0001)", "r²SCAN+rVV10": -4.85, "PBEsol": -5.482, "RPBE": -4.122}, {"member": "an A step (with a square microfacet) of Os(0001)", "r²SCAN+rVV10": -5.356, "PBEsol": -6.129, "RPBE": -4.707}], "agreement": {"margin": 0.02, "all methods": {"on_each_member's_sign": {"agree": 2, "disagree": 0}, "on_each_pair's_order": {"agree": 1, "disagree": 0}}, "PBEsol against r²SCAN+rVV10": {"on_each_member's_sign": {"agree": 2, "disagree": 0}, "on_each_pair's_order": {"agree": 1, "disagree": 0}, "mean_difference": -0.703, "mean_absolute_difference_as_percent_of_the_mean_size": 13.8, "mean_absolute_difference_in_changes_between_members_as_percent_of_their_mean_size": 27.9}, "RPBE against r²SCAN+rVV10": {"on_each_member's_sign": {"agree": 2, "disagree": 0}, "on_each_pair's_order": {"agree": 1, "disagree": 0}, "mean_difference": 0.688, "mean_absolute_difference_as_percent_of_the_mean_size": 13.5, "mean_absolute_difference_in_changes_between_members_as_percent_of_their_mean_size": 15.6}}}]}